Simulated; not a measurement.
{"formula": "KHg(CN)2I", "space_group": "Cmcm", "property": "band gap", "method": {"name": "HSE06, without phonons or spin–orbit coupling, but for the values that name the coupling", "program": "dft", "known_error": "In our tests on 150 semiconductors to which it gave 1 to 4 eV, HSE06 missed the measured gap by 0.3 eV on average, and was up to about 1 eV too narrow in ionic ones."}, "notes": ["The change that spin–orbit coupling makes to the gap is from HSE06 made self-consistent with it.", "In our tests on 16 gaps under 4 eV, HSE06 with the coupling was 0.2 eV narrower than measured on average, and it can be 1 eV narrower in an ionic crystal.", "Coordinates of k are in the reciprocal axes of the conventional cell."], "values": {"band_gap_eV": 3.55, "gap_type": "indirect", "valence_top_at": "Γ", "conduction_bottom_at": "zone-boundary point k = (0.5, 0.5, 0)", "least_direct_gap_eV": 3.68, "least_direct_gap_at": "zone-boundary point k = (0, 1, 0)", "band_gap_with_spin_orbit_eV": 3.23, "least_direct_gap_with_spin_orbit_eV": 3.37}, "structure": {"cell": {"a": 4.394, "b": 15.98, "c": 9.542}, "sites": [["K", "4c", 0, 0.2373, 0.25], ["Hg", "4a", 0, 0, 0], ["C", "8f", 0, 0.1231, 0.5563], ["N", "8f", 0, 0.1934, 0.5857], ["I", "4c", 0, 0.553, 0.25]], "relaxed_in": "r²SCAN+rVV10", "starting_structure": "a calculated one from the Materials Project"}, "ground_state": {"method": "r²SCAN+rVV10", "program": "dft", "energy_above_hull_meV_per_atom": 368, "band_gap_eV": 2.92, "band_gap_with_spin_orbit_eV": 2.65, "magnetic_order": "none"}, "run_times": {"this_property": ["HSE06 single point (14 atoms, 48 k-points): 16 s on 16 vCPUs (AMD EPYC).", "HSE06 single point with band energies (14 atoms, 12 k-points, bands at 1 k-point): 11 s on 16 vCPUs (AMD EPYC).", "HSE06+SOC single point with band energies (14 atoms, 12 k-points, bands at 1 k-point): 50 s on 16 vCPUs (AMD EPYC).", "Together these used 21 vCPU-minutes."]}}